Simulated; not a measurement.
{"formula": "Na6CdBr2Cl6", "space_group": "Fm-3m", "property": "spin–orbit splittings at the band edges", "method": {"name": "r²SCAN with spin–orbit coupling", "program": "dft", "known_error": "In our tests on 11 semiconductors with no atom heavier than tellurium, r²SCAN's split-off energies were typically 5% under the measured ones (in Carrier and Wei, arXiv:cond-mat/0403409), while its gaps are usually too narrow, and its spin splittings have had only one test against measurement (Sakano et al., arXiv:1205.3005)."}, "notes": ["The bands, and so the gap, were made self-consistent with spin–orbit coupling, with no atom moved.", "The crystal has an inversion, which with time reversal keeps every level twofold, so no band's spins are split.", "The remaining notes are on the crystal's structure and ground state.", "The gap of a halide in r²SCAN+rVV10 is typically 25 to 35% too narrow, by our tests."], "values": {"r²SCAN_gap_without_the_coupling_eV": 4.86, "r²SCAN_gap_with_the_coupling_eV": 4.85, "valence_top_at": "Γ", "conduction_bottom_at": "Γ", "valence_spin_splitting_meV": 0, "valence_spin_splitting_coefficient_α_eV_Å": 0, "conduction_spin_splitting_meV": 0, "conduction_spin_splitting_coefficient_α_eV_Å": 0}, "structure": {"cell": {"a": 11.334}, "sites": [["Na", "24d", 0, 0.25, 0.25], ["Cd", "4a", 0, 0, 0], ["Br", "8c", 0.25, 0.25, 0.25], ["Cl", "24e", 0.234, 0, 0]], "relaxed_in": "r²SCAN+rVV10", "starting_structure": "a calculated one, made by putting other elements into a structure from the Materials Project or the Crystallography Open Database and relaxing it with the learned potential PET-OMat"}, "ground_state": {"method": "r²SCAN+rVV10", "program": "dft", "energy_above_hull_meV_per_atom": 24, "magnetic_order": "none"}, "notes_on_the_results": {"notes": ["Without the coupling, neither edge is a threefold level that lies clear of the other bands, so no split-off energy is given."]}, "run_times": {"this_property": ["r²SCAN single point, 2 runs (15 atoms): 8 s (3×3×3 k-mesh) and 10 s (5×5×5 k-mesh) on 4 vCPUs (Intel Xeon).", "r²SCAN single point with band energies, 2 runs (15 atoms, 3×3×3 k-mesh): 6 s (bands at 2 k-points) and 11 s (bands at 22 k-points) on 4 vCPUs (Intel Xeon).", "r²SCAN+SOC single point with band energies (15 atoms, 3×3×3 k-mesh, with a search for the band edges over many further k-points): 9 s on 16 vCPUs (Intel Xeon).", "Together these used 4.7 vCPU-minutes."]}}